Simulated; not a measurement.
{"formula": "BaSrMgAl", "space_group": "F-43m", "property": "Bader charges", "method": {"name": "r²SCAN, with Bader's analysis of the density", "program": "our DFT code", "known_error": "In our tests on over 100 crystals, our DFT code's and VASP's mean charges of an element differed by 0.01 e in the median, and by about 0.3 e at most, in perchlorates, where our DFT code's match a calculation with all the electrons."}, "notes": ["A Bader charge is not an oxidation state: in a salt it's usually smaller, and in an alloy it also counts how the atoms share the space.", "Our own script averages the atoms' charges, and gives any maximum of the density on a bond between two like atoms of a non-metal or metalloid to those atoms.", "Electrons between the atoms, as in an electride, count as an atom's unless the density has a maximum there."], "structure": {"cell": {"a": 8.306}, "sites": [["Ba", "4a", 0, 0, 0], ["Sr", "4b", 0.5, 0.5, 0.5], ["Mg", "4c", 0.25, 0.25, 0.25], ["Al", "4d", 0.75, 0.75, 0.75]], "relaxed_in": "r²SCAN", "starting_structure": "a calculated one from the Alexandria database"}, "values": {"mean_charges_e": {"Ba": 0.95, "Sr": 1.22, "Mg": -0.52, "Al": -1.66}, "mean_basin_volumes_Å3": {"Ba": 32.3, "Sr": 24.1, "Mg": 37.0, "Al": 49.8}}, "ground_state": {"method": "r²SCAN", "program": "our DFT code", "energy_above_hull_meV_per_atom": 103, "magnetic_order": "none"}, "run_times": {"this_property": ["Our DFT code, r²SCAN single point with Bader charges (4 atoms, 12×12×12 k-mesh): 6 s on 4 vCPUs (AMD EPYC)."]}}